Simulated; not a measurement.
{"formula": "Ti2PdSn", "space_group": "I4/mmm", "property": "magnetic moments under pressure", "method": {"name": "r²SCAN, from cells of slightly less and more volume with the shape and atoms relaxed, at 0 K", "program": "dft", "known_error": "In our tests of r²SCAN on three strongly magnetic metals, the net moment's fall with pressure was within 12% of the measured one in two of them, but three times too small in YFe₂, and in 29 crystals whose d ln m/d ln V was 1 or more, another meta-GGA found no magnetic order in half, and typically differed by a factor of two in the rest."}, "notes": ["The values leave out spin–orbit coupling.", "The remaining notes are on the crystal's structure and ground state.", "r²SCAN can give a metal moments that are too large, or that the real one lacks, and can choose the wrong order."], "structure": {"cell": {"a": 4.029, "c": 8.501}, "sites": [["Ti", "4d", 0, 0.5, 0.25], ["Pd", "2a", 0, 0, 0], ["Sn", "2b", 0, 0, 0.5]], "relaxed_in": "r²SCAN", "starting_structure": "a calculated one from the Alexandria database"}, "values": {"log_moment_slope_with_log_volume": 0.1, "hydrostatic_bulk_modulus_GPa": 136}, "ground_state": {"method": "r²SCAN", "program": "dft", "energy_above_hull_meV_per_atom": 5, "magnetic_order": "ferromagnetic"}, "notes_on_the_results": {"notes": ["With 2% less and more volume (steps of 0.02 in ln V), and the shape and atoms relaxed, in the same magnetic order, the pressure changes by +2.85 and −2.60 GPa, which is a bulk modulus of 136 GPa. Each 1% of volume changes a by 0.37% and c by 0.26%.", "The integral of the spin density's size, which is 0.58 μB per atom, changes by −0.21% when squeezed and by +0.21% when stretched, so d ln m/d ln V is 0.10. The net moment changes by +0.001 and −0.001 μB per formula unit."]}, "run_times": {"this_property": ["r²SCAN relaxation in a fixed cell, 7 runs (4 atoms, 3,200 k-points, spin-polarised, 1 step): 12 to 15 s each on 16 vCPUs (AMD EPYC), summing to 96 s."]}}